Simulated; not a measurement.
{"formula": "RbTl2USe4", "space_group": "P2/m", "property": "relaxed structure and formation energy", "method": {"name": "r²SCAN+rVV10", "program": "dft", "known_error": "On compounds of Pa to Cm in our tests, with or without rVV10, it missed over 50 measured formation enthalpies by 0.07 to 0.08 eV per atom and 147 volumes by 2.2% on average. Its competing phases and elements may have used any of our builds. Put on one zero, their energies agreed within 0.13 meV per atom in nine of ten, but about one magnetic run in fifty ended in another state."}, "notes": ["A learned potential took the relaxation's first steps, and DFT finished it. No distortion of lower symmetry was looked for, except any that an order of spins or orbitals brings, so the crystal may be unstable against one.", "The values with spin–orbit coupling rest on a further run, with no atom moved and the spins started along c. All the others leave it out. With Pa to Cm we haven't tested the coupling's effect on the formation energy against measurement, and it can differ much between functionals and between programs.", "The hull is built from a list of measured and predicted phases of these elements, in the same method. Most of those were relaxed by a learned potential and then loosely by DFT, which in a few left the potential's cell as it was.", "In our tests the cohesive energies of Th to Cm missed by up to 1 eV per atom.", "Without spin–orbit coupling, which lowers free atoms of Tl, Pb, Bi and Po, the cohesive energy is too high.", "A label such as Tl1 counts that element's sites, in the structure's order.", "The formation energy is relative to bcc Rb, hcp Tl, α-U and trigonal Se.", "Our list of phases has no other structure of this formula, so none was compared.", "A partly filled 5f shell has several states in r²SCAN, and a calculation can end in one that is up to 0.1 eV per atom above the lowest, with another gap and another ranking of the magnetic orders.", "The moments on uranium are the spins alone, without the orbital moment, which opposes the spin and is usually as large or larger. The real moments on uranium, and their order, may be quite different, or they may vanish.", "Uranium has no stable isotope, so this crystal is radioactive.", "Its gap is called direct or indirect in the zone of the magnetic cell, which is twice as large as the crystal's primitive cell and folds its bands. r²SCAN puts the filled 5f levels of uranium too high and the empty ones too low, so the real gap may be much wider than r²SCAN's.", "Its two gaps alone don't show whether spin–orbit coupling has inverted the bands.", "With spin–orbit coupling a gap in r²SCAN+rVV10 is usually too narrow, unless the bands are inverted, so it needn't be nearer the real one than the gap without.", "r²SCAN+rVV10 can choose the wrong magnetic order, or give one to a crystal that really has none."], "structure": {"cell": {"a": 7.83, "b": 4.29, "c": 7.993, "beta": 108.74}, "sites": [["Rb", "1a", 0, 0, 0], ["Tl", "1e", 0.5, 0.5, 0], ["Tl", "1g", 0.5, 0, 0.5], ["U", "1f", 0, 0.5, 0.5], ["Se", "2m", 0.212, 0, 0.7018], ["Se", "2n", 0.2181, 0.5, 0.3031]], "relaxed_in": "r²SCAN+rVV10", "before_relaxation": {"source": "a calculated one from the Alexandria database", "space_group": "P2/m", "cell": {"a": 7.989, "b": 4.319, "c": 8.165, "beta": 109.53}, "sites": [["Rb", "1a", 0, 0, 0], ["Tl", "1e", 0.5, 0.5, 0], ["Tl", "1g", 0.5, 0, 0.5], ["U", "1f", 0, 0.5, 0.5], ["Se", "2m", 0.2092, 0, 0.7002], ["Se", "2n", 0.2114, 0.5, 0.3072]]}}, "values": {"formation_energy_eV_per_atom": -1.019, "energy_above_hull_meV_per_atom": 66, "cohesive_energy_eV_per_atom": 3.81, "band_gap_eV": 0.43, "gap_is_direct": false, "least_direct_gap_eV": 0.59, "density_g_per_cm3": 6.85, "volume_Å3_per_atom": 31.78, "magnetic_order": "antiferromagnetic", "kind_of_order_is_decided_in_this_method": true, "net_moment_μB_per_formula_unit": 0.0, "formation_energy_with_spin_orbit_eV_per_atom": -0.994, "band_gap_with_spin_orbit_eV": 0.26, "dimensions_of_bonding": 3, "is_polar": false, "nearest_neighbours_Å": {"U–Se": 2.67, "Tl–Se": 3.12, "Rb–Se": 3.28}, "neighbours": {"Rb": "6 Se (4 at 3.28 and 2 at 3.31 Å) [RbSe₆ octahedron, angles 74 to 106°]", "Tl1": "6 Se (4 at 3.45 and 2 at 3.77 Å) [TlSe₆ octahedron, angles 77 to 103°]", "Tl2": "6 Se (4 at 3.12 and 2 at 3.17 Å) [TlSe₆ octahedron, angles 76 to 104°]", "U": "6 Se (2 at 2.67 and 4 at 2.87 Å) [USe₆ octahedron, angles 83 to 97°]", "Se1": "2 U at 2.87 Å (97° apart), 3 Tl (1 at 3.17 and 2 at 3.45 Å) and 1 Rb at 3.31 Å", "Se2": "1 U at 2.67 Å, 3 Tl (2 at 3.12 and 1 at 3.77 Å) and 2 Rb at 3.28 Å"}, "lowest_mixture_of_other_formulas": [{"formula": "Tl4USe4", "space_group": "C2/m", "share_of_atoms": 0.519, "formation_energy_eV_per_atom": -0.854, "structure_is_from": "Alexandria"}, {"formula": "Rb3USe4", "space_group": "P2/c", "share_of_atoms": 0.231, "formation_energy_eV_per_atom": -1.481, "structure_is_from": "Alexandria"}, {"formula": "RbU2Se6", "space_group": "Immm", "share_of_atoms": 0.173, "formation_energy_eV_per_atom": -1.368, "structure_is_by_analogy": true}, {"formula": "RbTlSe2", "space_group": "I4/mcm", "share_of_atoms": 0.077, "formation_energy_eV_per_atom": -0.816, "structure_is_by_analogy": true}], "energy_above_that_mixture_meV_per_atom": 66}, "notes_on_the_results": {"notes": ["Through its 6 Se, Tl1 shares edges with 6 Tl and 2 U, and corners with 6 U. Through its 6 Se, Tl2 shares edges with 6 Tl and 4 U. Through its 6 Se, U shares edges with 6 Tl and 2 U, and corners with 6 Tl. That count leaves out Rb."]}, "run_times": {"relaxation_and_ground_state": ["The learned potential PET-OMat, first guess at the structure, which DFT may not use (8 atoms): 10 s on 4 vCPUs (AMD EPYC).", "r²SCAN+rVV10 single point (8 atoms, 36 k-points, spin-polarised): 1.8 min on 4 vCPUs (Intel Xeon).", "r²SCAN+rVV10 single point, 8 runs (spin-polarised, light settings): from 23 s (8 atoms, 192 k-points) to 63 s (16 atoms, 100 k-points) on 16 vCPUs (Intel Xeon), summing to 5.4 min.", "r²SCAN+rVV10 relaxation, 5 runs (spin-polarised): from 63 s (8 atoms, 144 k-points, 4 steps) to 5.0 min (16 atoms, 192 k-points, 4 steps) on 16 vCPUs, summing to 14 min.", "r²SCAN+rVV10 single point (8 atoms, 180 k-points, light settings): 23 s on 4 vCPUs (Intel Xeon).", "r²SCAN+rVV10 single point, 6 runs (spin-polarised, light settings): from 19 s (8 atoms, 180 k-points) to 26 s (16 atoms, 105 k-points) on 16 vCPUs (Intel Xeon), summing to 2.1 min.", "r²SCAN+rVV10 single point with band energies, 3 runs (16 atoms, spin-polarised): from 21 s (30 k-points, bands at 12 k-points) to 50 s (192 k-points, bands at 106 k-points) on 16 vCPUs, summing to 1.7 min.", "r²SCAN+rVV10+SOC single point with band energies, 2 runs (16 atoms, 30 k-points): 32 s (with a search for the band edges over many further k-points) and 58 s (bands at 12 k-points) on 16 vCPUs.", "Together these used 6.7 vCPU-hours."]}}